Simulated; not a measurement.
{"formula": "LaAu2Ge3", "space_group": "I4/mmm", "property": "Mössbauer parameters", "of": {"nucleus": "197Au"}, "method": {"name": "r²SCAN", "program": "dft", "known_error": "Those of linear gold(I) were 11 to 38% too small, and those of square-planar gold(III) up to 1.9 mm/s off, most of all where the measured one is near zero."}, "notes": ["Spin–orbit coupling is left out, which can move the gradients at and beside Au. In our tests it moved some heavy elements' by next to nothing, and Bi's in Bi₂Se₃ by over half.", "The line was fitted to shifts from −1.47 to +2.45 mm/s, so one outside that range may be further off."], "structure": {"cell": {"a": 4.418, "c": 26.006}, "sites": [["La", "4e", 0, 0, 0.1494], ["Au", "4d", 0, 0.5, 0.25], ["Au", "4e", 0, 0, 0.4012], ["Ge", "4e", 0, 0, 0.3047], ["Ge", "8g", 0, 0.5, 0.0475]], "relaxed_in": "r²SCAN", "starting_structure": "a calculated one from the Alexandria database"}, "values": {"sites": {"Au1": {"isomer_shift_mm_per_s": null, "quadrupole_splitting_mm_per_s": -1.5, "Vzz_1e21_V_per_m2": -14.1, "asymmetry": 0, "Vzz_axis": "along c"}, "Au2": {"isomer_shift_mm_per_s": null, "quadrupole_splitting_mm_per_s": -1.18, "Vzz_1e21_V_per_m2": -11.1, "asymmetry": 0, "Vzz_axis": "along c (towards a neighbouring Ge)"}}}, "ground_state": {"method": "r²SCAN", "program": "dft", "energy_above_hull_meV_per_atom": 81, "magnetic_order": "none"}, "notes_on_the_results": {"notes": ["The parameters are for atoms at rest. Velocities are for the γ ray of 77.3 keV. The splitting has the sign of eQVzz, for the ground level's tabulated quadrupole moment Q of +547 mb (Stone, IAEA, INDC(NDS)-0833, 2021). A site's number counts its element's sites in the structure's order.", "At Au1 the isomer shift comes out as +1.94 mm/s.", "At Au2 the isomer shift comes out as +3.52 mm/s.", "By Löwdin's projections in the DFT code, Au1's d orbitals hold 9.59 electrons, and dxy + dx²−y² − (dxz + dyz)/2 − dz² is +0.04, with z along the axis of Vzz; Au2's d orbitals hold 9.50 electrons, and dxy + dx²−y² − (dxz + dyz)/2 − dz² is −0.02, with z along the axis of Vzz. These counts move charge from anions to cations, so they compare only between sites with like neighbours, and to about 0.03 electron. A positive imbalance makes Vzz more positive, but uneven p orbitals, which aren't counted, often outweigh it.", "The isomer shift is against a source in Pt, from the density at the nucleus by a straight line that is fitted to the measured shifts of 12 sites. It misses those by nearly a fifth of their range, so the shift isn't given as a value."]}, "run_times": {"this_property": ["r²SCAN single point with electric field gradients (12 atoms, 800 k-points): 56 s on 4 vCPUs (Intel Xeon).", "r²SCAN single point with electric field gradients on a coarser k-mesh as a check (12 atoms, 400 k-points): 32 s on 4 vCPUs (Intel Xeon).", "r²SCAN single point (12 atoms, 400 k-points): 58 s on 4 vCPUs (Intel Xeon).", "Together these used 9.7 vCPU-minutes."]}}